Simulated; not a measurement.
{"formula": "Ba2Nb6O15(TeO3)2", "space_group": "C2/m", "property": "surface energy and band edges", "of": {"face": "(0 0 1)", "termination": "half a plane of O, with Ba at 0.27 Å beneath it as cut"}, "method": {"name": "r²SCAN on a slab, with HSE06 for the band edges that are marked so", "program": "dft", "known_error": "In our tests on ten faces, ionisation energies were on average 0.4 eV off in HSE06 and 0.8 in r²SCAN, and up to 1.1 and 1.7 too low (MgO), and seven faces' affinities 0.3 and 0.4 eV off on average, and up to 0.9 and 1.2; the surface energy is untested."}, "notes": ["The cut leaves half of one plane on each side, and a face that ends in a whole plane can have very different values.", "The cut breaks 12.6 Ba–O (2.80 to 2.81 Å) and 4.2 Nb–O (2.01 Å) bonds per nm², for the two new faces together.", "The slab is bare and stoichiometric. A learned potential (PET-OMat) chose its cut and starting positions, from which r²SCAN relaxed it, with its middle held. A reconstruction may have been missed.", "The values leave out spin–orbit coupling.", "The remaining notes are on the crystal's structure and ground state.", "The gap in r²SCAN is typically 20 to 30% too narrow, by our tests."], "values": {"surface_energy_J_per_m2": 0.77, "ionisation_energy_eV": 5.86, "electron_affinity_eV": 3.12, "ionisation_energy_hse06_eV": 6.62, "electron_affinity_hse06_eV": 2.94, "gap_at_face_eV": 2.74, "tensile_surface_stress_averaged_over_directions_N_per_m": -1.1, "outer_atoms_move_out_from_slab_middle_A": {"O": -0.14}}, "structure": {"cell": {"a": 16.757, "b": 5.705, "c": 9.645, "beta": 96.78}, "sites": [["Ba", "4i", 0.1393, 0, 0.5285], ["Nb", "4i", 0.0982, 0, 0.9155], ["Nb", "4i", 0.3234, 0, 0.8308], ["Nb", "4i", 0.4808, 0, 0.3369], ["Te", "4i", 0.2746, 0, 0.2493], ["O", "2a", 0, 0, 0], ["O", "4h", 0, 0.2788, 0.5], ["O", "4i", 0.2095, 0, 0.8496], ["O", "4i", 0.358, 0, 0.3975], ["O", "4i", 0.4183, 0, 0.7209], ["O", "8j", 0.0659, 0.2408, 0.7788], ["O", "8j", 0.145, 0.2489, 0.0535], ["O", "8j", 0.2183, 0.2407, 0.331]], "relaxed_in": "r²SCAN", "starting_structure": "a measured one from the Crystallography Open Database", "slab": {"atoms": 93, "thickness_A": 28.7, "surface_cell": {"a": 5.71, "b": 8.85, "gamma": 108.8}}}, "ground_state": {"method": "r²SCAN", "program": "dft", "energy_above_hull_meV_per_atom": 0, "magnetic_order": "none"}, "run_times": {"this_property": ["The learned potential PET-OMat, first guess at the structure, which DFT may not use (31 atoms): 11 s on 4 vCPUs (AMD EPYC).", "The learned potential PET-OMat, screening and relaxations of candidate slabs, 4 runs: from 7.0 min (at most 200 atoms, 1 face) to 26 min (at most 128 atoms, 15 faces) on 16 vCPUs (AMD EPYC), summing to 51 min.", "r²SCAN relaxation in a fixed cell, 8 runs (cell with vacuum): from 44 s (62 atoms, 6 k-points, 9 steps) to 4.2 min (186 atoms, 4 k-points, 9 steps) on 16 vCPUs, summing to 16 min.", "r²SCAN single point, 13 runs: from 12 s (62 atoms, 3 k-points, cell with vacuum) to 96 s (186 atoms, 4 k-points, cell with vacuum) on 16 vCPUs (AMD EPYC), summing to 9.3 min.", "r²SCAN single point, 3 runs (31 atoms): from 30 s (32 k-points) to 35 s (36 k-points) on 4 vCPUs (AMD EPYC), summing to 98 s.", "r²SCAN single point with band energies, 4 runs (cell with vacuum): from 1.8 min (93 atoms, 8 k-points, bands at 22 k-points) to 4.1 min (155 atoms, 6 k-points, bands at 17 k-points) on 16 vCPUs (AMD EPYC), summing to 12 min.", "r²SCAN single point with band energies, 2 runs (31 atoms, bands at 1 k-point): 17 s (16 k-points) and 26 s (30 k-points) on 4 vCPUs (AMD EPYC).", "HSE06 single point with band energies (31 atoms, 30 k-points, bands at 5 k-points): 46 s on 32 vCPUs (AMD EPYC).", "HSE06 single point, 4 runs (cell with vacuum): from 73 s (62 atoms, 3 k-points) to 3.8 min (124 atoms, 2 k-points) on 16 vCPUs (AMD EPYC), summing to 10 min.", "Together these used 27 vCPU-hours.", "These runs were for 4 cuts of its faces together."]}}